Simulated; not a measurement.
{"formula": "SrS", "space_group": "Fm-3m", "property": "the electronic and static permittivities, Born charges and optical vibrations at Γ", "method": {"name": "the dielectric response, starting from the crystal as relaxed in r²SCAN+D4", "program": "our DFT code", "run_in": "r²SCAN+D4", "as_run": ["Our DFT code calculated the response to a field by perturbation theory in r²SCAN, and the vibrations at Γ from displacements in r²SCAN+D4, for the relaxed crystal."], "by_quantity": ["birefringence: r²SCAN, of the electrons alone, at long wavelengths; in size", "electronic permittivity: r²SCAN", "refractive index: r²SCAN, of the electrons alone, at long wavelengths"], "in_general": "Perturbation theory gives the electronic permittivity and, except in most magnets, the Born charges. Where it can't take the ground state's functional, another stands in. Harmonic vibrations give the ions' part. Against measurements, r²SCAN's electronic permittivity was typically 5% off (HSE06's 2%), at worst 31% high or 66% low, and the top frequency 3%. Across 120 crystals, r²SCAN's static permittivity was typically 4% off below 20, and 21% above. Our DFT code gives the electrons' response and force constants. A repeat uses VASP. Our own scripts take slopes where runs give only forces or Berry phases, impose symmetry and sum rules, find the modes, and apply Gonze and Lee's formulas."}, "notes": ["Our DFT code calculated the response to a field by perturbation theory in r²SCAN, and the vibrations at Γ from displacements in r²SCAN+D4, for the relaxed crystal."], "values": {"electronic_permittivity": "4.29 (in r²SCAN)", "static_permittivity": 10.3, "refractive_index": "2.07 (in r²SCAN)", "birefringence": "0 (in r²SCAN)", "lowest_optical_vibration_at_Γ_in_cm⁻¹": 188, "highest_vibration_at_Γ_without_the_longitudinal_shift_in_cm⁻¹": 188, "highest_vibration_at_Γ_with_the_longitudinal_shift_in_cm⁻¹": 291}, "structure": {"cell": {"a": 6.026}, "sites": [["Sr", "4a", 0, 0, 0], ["S", "4b", 0.5, 0.5, 0.5]], "relaxed_in": "r²SCAN+D4", "starting_structure": "a measured one from the Crystallography Open Database"}, "notes_on_the_results": {"notes": ["Electronic permittivity ε∞, with the ions held: 4.29. Well below the gap and above the vibrations, the mean gives a refractive index of 2.070.", "Born charges in e, as means over directions: Sr +2.36, S −2.36.", "Static permittivity, with the ions free and the cell held: 10.3. The ions' part comes from the vibration at 188 cm⁻¹, whose kinetic energy is 73% S and 27% Sr.", "Optical vibrations at Γ, without the longitudinal shift, in cm⁻¹: 188* (×3). Those marked * are infrared-active. With the field that a long polar wave brings, the highest frequency in any direction is 291 cm⁻¹."]}, "run_times": {"this_calculation": ["Our DFT code, r²SCAN+D4 finite-difference Γ-point phonons with their ground state (2 atoms, 6×6×6 k-mesh): 4 s on 4 vCPUs (Intel Xeon).", "Our DFT code, r²SCAN DFPT permittivity and Born charges with their ground state (2 atoms, 6×6×6 k-mesh, 6×6×6 k-mesh for the field's response in a reduced basis): 12 s on 4 vCPUs (Intel Xeon).", "Together these used 64 vCPU-seconds."]}}